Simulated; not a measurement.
{"formula": "ScCoGa2", "space_group": "Pnma", "property": "Bader charges", "method": {"name": "r²SCAN, with Bader's analysis of the density", "program": "our DFT code", "known_error": "In our tests on over 100 crystals, our DFT code's and VASP's mean charges of an element differed by 0.01 e in the median, and by about 0.3 e at most, in perchlorates, where our DFT code's match a calculation with all the electrons."}, "notes": ["A Bader charge is not an oxidation state: in a salt it's usually smaller, and in an alloy it also counts how the atoms share the space.", "Our own script averages the atoms' charges, and gives any maximum of the density on a bond between two like atoms of a non-metal or metalloid to those atoms.", "Electrons between the atoms, as in an electride, count as an atom's unless the density has a maximum there.", "The remaining notes are on the crystal's structure and ground state.", "r²SCAN puts the magnetic metals Cr, Fe and Co too low in energy beside many of their compounds, so one that has been made can seem unstable, most of all where that element is among its competing phases."], "caution": "The crystal's structure or ground state is in some doubt; see the notes after the results.", "structure": {"cell": {"a": 7.205, "b": 6.59, "c": 5.169}, "sites": [["Sc", "4c", 0.0384, 0.25, 0.1086], ["Co", "4c", 0.3876, 0.25, 0.8662], ["Ga", "8d", 0.1745, 0.0515, 0.6092]], "relaxed_in": "r²SCAN", "starting_structure": "a calculated one from the Alexandria database"}, "values": {"mean_charges_e": {"Sc": 1.54, "Co": -0.91, "Ga": -0.31}, "mean_basin_volumes_Å3": {"Sc": 11.4, "Co": 15.6, "Ga": 17.1}}, "ground_state": {"method": "r²SCAN", "program": "our DFT code", "energy_above_hull_meV_per_atom": 43, "magnetic_order": "none"}, "notes_on_the_results": {"notes": ["The remaining notes are on the crystal's structure and ground state.", "Another structure of this formula, one built by analogy with a form of ScNiGa₂, in space group Cmcm, lies 18 meV per atom below the crystal."]}, "run_times": {"this_property": ["Our DFT code, r²SCAN single point with Bader charges (16 atoms, 350 k-points): 25 s on 16 vCPUs (AMD EPYC)."]}}